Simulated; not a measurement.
{"formula": "Cs2TlAlH6", "space_group": "Fm-3m", "property": "refractive index and optical absorption", "method": {"name": "r²SCAN with spin–orbit coupling, by independent particles, with the shift that would give HSE06's gap without the coupling, and without excitons, local fields or phonons", "program": "dft", "known_error": "In our tests it missed 15 measured gaps of compounds of Tl, Pb or Bi by 0.4 eV on average, mostly too low, and eight refractive indices were 4% too high."}, "notes": ["Each transition is smeared by 0.1 eV, which limits how well an onset is placed.", "The onsets share the error of HSE06's gap. In our tests on 150 semiconductors to which it gave 1 to 4 eV, HSE06 missed the measured gap by 0.3 eV on average, and was up to about 1 eV too narrow in ionic ones.", "The remaining notes are on the crystal's structure and ground state.", "The gap in r²SCAN is typically 20 to 30% too narrow, by our tests.", "With spin–orbit coupling a gap in r²SCAN is usually too narrow, so it needn't be nearer the real one than the gap without."], "caution": "Some of these results are doubtful; see the notes after them.", "values": {"refractive_index_at_long_wavelengths": 2.32, "electronic_permittivity": 5.38, "refractive_index_at_589_nm": 2.83, "abbe_number": null, "onset_of_direct_absorption_at_1_per_μm_eV": 2.06, "onset_above_band_gap_eV": 0.45, "onset_of_direct_absorption_at_10_per_μm_eV": 2.36, "direct_absorption_at_589_nm_per_μm": 1.7, "efficiency_of_an_ideal_solar_cell_0.5_μm_thick_by_direct_absorption_percent": 15.4}, "structure": {"cell": {"a": 8.831}, "sites": [["Cs", "8c", 0.25, 0.25, 0.25], ["Tl", "4a", 0, 0, 0], ["Al", "4b", 0.5, 0.5, 0.5], ["H", "24e", 0.2983, 0, 0]], "relaxed_in": "r²SCAN", "starting_structure": "a calculated one from the Materials Project"}, "ground_state": {"method": "r²SCAN", "program": "dft", "energy_above_hull_meV_per_atom": 63, "magnetic_order": "none"}, "notes_on_the_results": {"notes": ["Every transition is moved up by 0.34 eV, which without the coupling would make the least direct gap 2.65 eV, as in HSE06. The coupling narrows r²SCAN's least direct gap by 0.59 eV, to 1.72 eV, which the shift makes 2.06 eV. It narrows r²SCAN's band gap by 0.13 eV, and the same change turns the 1.75 eV in HSE06 into 1.62 eV.", "Up to 9 eV, the mean ε₂, smoothed by 0.1 eV, has peaks of 8.3 at 3.6 eV, 4.2 at 5.0 eV and 3.3 at 8.1 eV.", "Light of 589 nm lies above the direct gap, so the index there is the real part of a complex one, which we haven't tested and which can change fast with the wavelength. The index rises by 0.1697 from 656 to 486 nm, for an Abbe number of 10.8, which doesn't count, since the crystal absorbs at or near those wavelengths.", "Sunlight (AM1.5G) offers 24.9 mA/cm² above the band gap of 1.62 eV, of which a film 500 nm thick on a mirror, with no reflection at its front, absorbs 12.9 by direct transitions. With only the radiative loss of a perfect absorber with that gap, a film's efficiency would be 15.4%. With so indirect a gap a real film also absorbs with a phonon's help, as silicon does, and could be far more efficient.", "Without the coupling, by the same functional and shift, absorption would reach 1 per μm at 2.65 eV, which is 0.90 eV above its band gap of 1.75 eV; the index at 589 nm would be 2.53; a film's efficiency would be 5.8%."]}, "run_times": {"this_property": ["HSE06 single point with band energies (10 atoms, 5×5×5 k-mesh, bands at 3 k-points): 13 s on 16 vCPUs (AMD EPYC).", "r²SCAN+SOC single point with band energies (10 atoms, 4×4×4 k-mesh, with a search for the band edges over many further k-points): 7 s on 16 vCPUs (Intel Xeon).", "r²SCAN+SOC single point with independent-particle optics (10 atoms, 5×5×5 k-mesh, 30×30×30 k-mesh for the optics, 112 bands): 2.9 min on 16 vCPUs (Intel Xeon).", "r²SCAN single point with independent-particle optics (10 atoms, 5×5×5 k-mesh, 30×30×30 k-mesh for the optics, 56 bands): 40 s on 16 vCPUs (Intel Xeon).", "r²SCAN single point with independent-particle optics (10 atoms, 5×5×5 k-mesh, 56 bands, k·p interpolation between the k-points): 20 s on 4 vCPUs (Intel Xeon).", "Together these used 63 vCPU-minutes."]}}